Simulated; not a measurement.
{"formula": "Sr2InSnN", "space_group": "P2_1/m", "property": "Mössbauer parameters", "of": {"nucleus": "119Sn"}, "method": {"name": "r²SCAN+rVV10", "program": "dft", "known_error": "In our tests its isomer shifts missed 27 measured ones by 0.12 mm/s on average, and its splittings were typically a quarter off, and too large for tin(II)."}, "notes": ["The parameters are for atoms at rest. Velocities are for the γ ray of 23.87 keV. The splitting has the sign of eQVzz, for the excited level's tabulated quadrupole moment Q of −132 mb (Stone, IAEA, INDC(NDS)-0833, 2021).", "The isomer shift is against CaSnO₃ or SnO₂, from the density at the nucleus by a straight line that is fitted to the measured shifts of 27 sites. How well it ranks similar crystals hasn't been tested.", "Spin–orbit coupling is left out, which can move the gradients at and beside In and Sn. In our tests it moved some heavy elements' by next to nothing, and Bi's in Bi₂Se₃ by over half."], "caution": "The crystal's structure or ground state is in some doubt; see the notes after the results.", "structure": {"cell": {"a": 7.392, "b": 4.355, "c": 8.838, "beta": 107.87}, "sites": [["Sr", "2e", 0.1777, 0.25, 0.3669], ["Sr", "2e", 0.1856, 0.25, 0.9649], ["In", "2e", 0.542, 0.25, 0.7557], ["Sn", "2e", 0.6945, 0.25, 0.3049], ["N", "2e", 0.8412, 0.25, 0.8341]], "relaxed_in": "r²SCAN+rVV10", "starting_structure": "a calculated one from the Open Quantum Materials Database"}, "values": {"sites": {"Sn": {"isomer_shift_mm_per_s": 1.95, "quadrupole_splitting_mm_per_s": 0.31, "Vzz_1e21_V_per_m2": -3.65, "asymmetry": 0.48, "Vzz_axis": "along c"}}}, "ground_state": {"method": "r²SCAN+rVV10", "program": "dft", "energy_above_hull_meV_per_atom": 59, "magnetic_order": "none"}, "notes_on_the_results": {"notes": ["By Löwdin's projections, Sn's valence shell holds 1.29 s and 3.10 p electrons, of which the p orbital along the axis of Vzz holds 1.12 electrons, and the two across it 0.99 each on average. These counts move charge from anions to cations, so they compare only between sites with like neighbours, and to about 0.03 electron. In our tests an imbalance of under 0.2 electron followed the gradient poorly. In a few test crystals an s electron was worth about +3.6 mm/s of shift, and a p electron −0.4.", "The remaining notes are on the crystal's structure and ground state.", "The ground state's bands, in r²SCAN+rVV10, touch or overlap only slightly, and that functional can close a real gap."]}, "run_times": {"this_property": ["r²SCAN+rVV10 single point with electric field gradients, 2 runs (10 atoms): 21 s (700 k-points) and 36 s (1,512 k-points) on 16 vCPUs (AMD EPYC).", "r²SCAN+rVV10 single point (10 atoms, 320 k-points): 19 s on 16 vCPUs (AMD EPYC).", "Together these used 20 vCPU-minutes."]}}